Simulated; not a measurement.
{"formula": "Pb6BiSb2I3", "space_group": "C2/m", "property": "orbital make-up of the electronic states", "method": {"name": "r²SCAN+rVV10, with Löwdin's projections of the states", "program": "our DFT code", "known_error": "In our tests on 61 crystals, our DFT code and VASP agreed within 0.05 eV on a centre and 1 point on a share nine times in ten, but another choice of orbitals often changes a share by 10 to 60% of itself, and typically moves a centre by 0.1 eV, or by 0.3 for an early metal's d and 0.7 for a metal's p."}, "notes": ["Our DFT code projects the states on free atoms' orbitals, made orthogonal by Löwdin's method, and our own script averages over energy, so counts and shares are approximate.", "A shell's centre is the mean energy of the middle 80% of its filled states, over all its element's atoms, and its marks are the means around their 10% and 90% points. Its count includes its share of the bonds, so a formally empty shell has one too.", "Energies are from the Fermi level, and states are counted down to −17 eV. A shell may have gaps between its marks, so its centre is a mean and needn't be a level. Weight in a distant band can pull a mark far out, and the centre too.", "Densities of states are of both spins, and are converged to about 5%, except beside narrow peaks and in dips. Those at the Fermi level are averaged over about 0.1 eV, so beside a steep edge they take in its tail.", "The rest of the states lies in shells that aren't named, such as most elements' outer s, or in no orbital, as between the atoms.", "These states are calculated without spin–orbit coupling, which would split Bi 6p, I 5p, Pb 6p and Sb 5p."], "caution": "The crystal's structure or ground state is in some doubt; see the notes after the results.", "structure": {"cell": {"a": 8.015, "b": 13.886, "c": 8.202, "beta": 109.02}, "sites": [["Pb", "4i", 0.2678, 0, 0.7869], ["Pb", "8j", 0.2407, 0.1694, 0.2135], ["Bi", "2a", 0, 0, 0], ["Sb", "4g", 0, 0.3332, 0], ["I", "2d", 0, 0.5, 0.5], ["I", "4h", 0, 0.1654, 0.5]], "relaxed_in": "r²SCAN+rVV10", "starting_structure": "a calculated one from the Alexandria database"}, "values": {"filled_shells": {"Pb 6s": {"electrons_per_atom": 1.9, "centre_eV": -8.63, "lower_mark_eV": -10.8, "upper_mark_eV": -3.6}, "Pb 6p": {"electrons_per_atom": 1.8, "centre_eV": null, "lower_mark_eV": null, "upper_mark_eV": -1.5}, "Bi 6s": {"electrons_per_atom": 1.7, "centre_eV": -11.11, "lower_mark_eV": -12.1, "upper_mark_eV": -7.9}, "Bi 6p": {"electrons_per_atom": 3.5, "centre_eV": -2.52, "lower_mark_eV": null, "upper_mark_eV": -1.1}, "Sb 5s": {"electrons_per_atom": 1.6, "centre_eV": -9.47, "lower_mark_eV": -11.3, "upper_mark_eV": -6.7}, "Sb 5p": {"electrons_per_atom": 3.6, "centre_eV": -2.76, "lower_mark_eV": null, "upper_mark_eV": -1.3}, "I 5p": {"electrons_per_atom": 5.2, "centre_eV": -3.7, "lower_mark_eV": -5.0, "upper_mark_eV": -2.1}}, "states_at_the_fermi_level_per_eV_per_atom": 0.006, "mean_states_per_eV_per_atom_in_ranges_from_the_fermi_level": {"−1.5 to 0 eV": 0.24, "−0.3 to 0 eV": 0.013, "0 to 0.3 eV": 0.046, "0 to 1.5 eV": 0.64}, "shares_at_the_fermi_level_percent": {"Pb 6p": 67, "Sb 5s": 8, "Bi 6s": 6, "Sb 5p": 5, "Bi 6p": 3, "Pb 6s": 2, "I 5p": 1, "the rest": 9}, "states_at_the_fermi_level_per_eV_per_atom_of_its_element": {"Pb 6s": 0.0, "Pb 6p": 0.009, "Bi 6s": 0.004, "Bi 6p": 0.002, "Sb 5s": 0.003, "Sb 5p": 0.002, "I 5p": 0.0}}, "ground_state": {"method": "r²SCAN+rVV10", "program": "our DFT code", "energy_above_hull_meV_per_atom": 5, "magnetic_order": "none"}, "notes_on_the_results": {"notes": ["Part of Pb 6p lies far down, among the s bands, which pull its lower mark down to −10.0 eV, and can pull its centre too, which comes out at −3.70 eV, so neither is given as a value.", "Part of Bi 6p lies far down, among the s bands, which pull its lower mark down to −7.5 eV, so that isn't given as a value.", "Part of Sb 5p lies far down, among the s bands, which pull its lower mark down to −7.6 eV, so that isn't given as a value.", "Within 1.5 eV of the Fermi level the density of states, per eV and atom and averaged over about 0.1 eV, is highest (1.02) at +1.15 eV. Within 1.5 eV of the Fermi level it is lowest (0.002) at −0.05 eV.", "The remaining notes are on the crystal's structure and ground state.", "The ground state's bands, in r²SCAN+rVV10, touch or overlap only slightly, and that functional can close a real gap.", "Spin–orbit coupling takes the ground state's density of states at the Fermi level from 0.01 to 0.05 per eV per atom."]}, "run_times": {"this_property": ["Our DFT code, r²SCAN+rVV10 single point with density of states (12 atoms, 180 k-points, 900-point k-mesh for the density of states): 1.9 min on 16 vCPUs (Intel Xeon)."]}}